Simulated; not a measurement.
{"formula": "CoTaTe2", "space_group": "P2_1/c", "property": "magnetocrystalline anisotropy and orbital moments", "method": {"name": "r²SCAN with spin–orbit coupling, in the projected form, by second variation, summed by tetrahedra, without the spins' canting", "program": "dft", "known_error": "On 20 ferromagnetic metals in our tests, given their measured structures and orders, it had the measured easy direction for 16 and the anisotropy constant within a factor of two for 10, but another order can reverse its sign. r²SCAN has no unique form for spins that can tilt. On 60 random magnets with small cells, in the DFT code but with smearing, older PAW data and coarser k-meshes, the spin–orbit part in its multicollinear form, which we trust less, differed from the projected form's by a median of 21%, and had the other sign for 6."}, "notes": ["With so heavy an element, second variation can be a third off a self-consistent result.", "The anisotropy is for 0 K, and includes the dipolar energy. We haven't tested the orbital moments against measurements.", "The remaining notes are on the crystal's structure and ground state.", "A real form can lie above another if it is made at high pressure or temperature. DFT can also misrank two forms, as r²SCAN puts rutile above anatase, and hcp Co above bcc.", "r²SCAN+rVV10 can give a metal moments that are too large, or that the real one lacks, and can choose the wrong order."], "caution": "The crystal's structure or ground state is in some doubt; see the notes after the results.", "structure": {"cell": {"a": 8.257, "b": 6.297, "c": 7.77, "beta": 115.24}, "sites": [["Co", "4e", 0.1028, 0.1518, 0.0594], ["Ta", "4e", 0.0154, 0.525, 0.8114], ["Te", "4e", 0.2276, 0.7442, 0.6453], ["Te", "4e", 0.3103, 0.25, 0.9055]], "relaxed_in": "r²SCAN+rVV10", "starting_structure": "a measured one from the Crystallography Open Database"}, "values": {"anisotropy_constant_MJ_per_m3": 0.7, "anisotropy_energy_meV_per_magnetic_atom": 0.4, "easy_axis": "[1 0 −0.70]", "hard_axis": "[0.80 0 1]", "direction_is_clear_of_the_k_point_error": true, "orbital_moments_μB": {"spins along [1 0 −0.70]": {"Co": 0.081, "Ta": -0.005}, "spins along b": {"Co": 0.081, "Ta": -0.001}}}, "ground_state": {"method": "r²SCAN+rVV10", "program": "dft", "energy_above_hull_meV_per_atom": 83, "magnetic_order": "antiferromagnetic"}, "notes_on_the_results": {"notes": ["In the calculated order, spins are opposed in all of the Co–Co pairs at 2.46 Å. The real crystal's pattern can be another.", "Spin–orbit coupling is added to the collinear state by second variation. In r²SCAN the spin moments within atomic spheres are Co ±1.08 μB.", "The easiest direction is [1 0 −0.70]. Spins along b cost 0.40 meV per magnetic atom more, and along [0.80 0 1], the hardest, 0.69. The barrier between the first two is K = 0.70 MJ/m³, to within about 0.06 from the k-points and how they are summed.", "In meV per magnetic atom, the energy along b less that along [1 0 −0.70] is made of +0.326 from spin–orbit coupling in second variation with smearing, +0.072 from removing the smearing and +0.003 from the dipolar fields between the atoms (without a sample's shape). Half the change in each element's spin–orbit energy is Co −0.093, Ta +0.456, Te +0.063. That splits what two elements cause together equally between them, and would add up to the first part if second order were exact.", "Orbital moments are means over a site's atoms, projected on orthogonalised (Löwdin) atomic orbitals, in second variation, and positive where parallel to the atom's spin.", "The dipolar part is summed over the spin density of the run without spin–orbit coupling. It leaves out each atom's field on itself, taking an atom to be all the points that lie nearest to it. With touching spheres as the atoms, it would be +0.004 meV per magnetic atom, in place of +0.003.", "In its projected form, r²SCAN sees the spin density only along the direction that is being tested, so a tilt of the spins away from that direction has no exchange field. Symmetry lets the spins cant when they lie along some of these directions. The projected form leaves out the energy of that canting, which can exceed the whole anisotropy, and reverse its sign.", "The finest k-mesh has 3,402 points. The directions' energies are summed on it by tetrahedra, which have no smearing but converge more slowly with the k-mesh. The density, the spin and orbital moments and the elements' shares have a Gaussian smearing of 0.1 eV. The PAW data and the cutoff, of 561 eV, are the defaults of the DFT code.", "The remaining notes are on the crystal's structure and ground state.", "The crystal lies 83 meV per atom above another structure of this formula, one from Alexandria in space group P3m1.", "Against the structure on which the magnetic orders were first compared, the lowest one's relaxation strains the crystal by up to 1.5% and shifts atoms by up to 0.06 Å."]}, "run_times": {"this_property": ["r²SCAN single point (16 atoms, 126 k-points, spin-polarised): 73 s on 16 vCPUs (Intel Xeon).", "NumPy and SciPy, dipolar sum over the spin density: 8 s on 16 vCPUs (Intel Xeon).", "r²SCAN single point with force-theorem magnetic anisotropy, continued from the converged state, 2 runs (16 atoms, 126 k-points, spin-polarised): 17 min (1,008-point k-mesh for the non-self-consistent bands) and 36 min (3,402-point k-mesh for the non-self-consistent bands) on 16 vCPUs (Intel Xeon).", "Together these used 14 vCPU-hours."]}}